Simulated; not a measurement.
{"formula": "NbCo2Ru", "space_group": "P4/mmm", "property": "optical response and colour of a metal", "method": {"name": "r²SCAN", "program": "dft", "known_error": "In our tests on 21 metals, its reflectance near 633 nm missed the measured one by 4 percentage points in the median, but by 19 to 28 in copper, TiN and AuAl₂, and in an earlier test by 38 in VN."}, "notes": ["The spectrum is that of independent particles, without local fields or spin–orbit coupling. The free electrons' damping isn't calculated, but taken as 0.1 eV. The transitions between bands are smeared by 0.1 eV, and their lifetimes, which would smooth peaks and dips, are left out.", "A reflectance is a flat surface's at normal incidence, and the colour is that of its mirror reflection in daylight. They and ε are means over polarisations. The film is free-standing and has that mean ε, and the sunlight is AM1.5G. The sphere is far smaller than the wavelength, and a value for a range is a mean over photon energy.", "These are the figures of the magnetic order that is given, and can change much with that order. The plasma energy and colour can be far off if the moments are false.", "The lowest plasmon is taken as the first energy at which ε₁ rises through zero with an ε₂ under 2, or under 5 if that zero is sharp. The strongest peak of energy loss can lie far higher. Over 8 eV ε₁ often grazes zero, so the plasmon can be many eV wide, and another zero could have counted. Its energy hasn't been tested against measurement.", "The remaining notes are on the crystal's structure and ground state.", "r²SCAN puts the magnetic metals Cr, Fe and Co too low in energy beside many of their compounds, so one that has been made can seem unstable, most of all where that element is among its competing phases.", "r²SCAN can give a metal moments that are too large, or that the real one lacks, and can choose the wrong order."], "values": {"unscreened_plasma_energy_of_free_electrons_eV": 5.41, "least_unscreened_plasma_energy_over_polarisations_eV": 4.85, "polarisation_of_plasmon_and_onset": "across c", "lowest_plasmon_eV": 9.59, "interband_onset_eV": null, "reflectance_percent": {"450 nm": 61, "550 nm": 62, "633 nm": 61, "650 nm": 62}, "permittivity_at_633_nm": {"ε1": 3.2, "ε2": 35}, "interband_ε2": {"0.5 eV": 67, "0.75 eV": 44, "1 eV": 37, "1.25 eV": 36, "1.5 eV": 39, "2 eV": 35, "3 eV": 28, "5 eV": 8.5}, "colour_CIELAB": {"L*": 83, "a*": 0, "b*": 1, "C*": 1}, "sunlight_absorbed_by_an_opaque_piece_percent": 36, "daylight_through_a_10_nm_film_percent": 12, "width_of_hyperbolic_range_eV": 0.0, "absorption_of_a_small_sphere_in_water_um2_per_um3": {"400 to 700 nm": 8.3, "700 to 1350 nm": 3.4}, "mean_interband_ε2_from_800_to_2500_nm": 41}, "structure": {"cell": {"a": 3.776, "c": 3.686}, "sites": [["Nb", "1a", 0, 0, 0], ["Co", "2e", 0, 0.5, 0.5], ["Ru", "1c", 0.5, 0.5, 0]], "relaxed_in": "r²SCAN", "starting_structure": "a calculated one from the Alexandria database"}, "ground_state": {"method": "r²SCAN", "program": "dft", "energy_above_hull_meV_per_atom": 61, "magnetic_order": "antiferromagnetic"}, "notes_on_the_results": {"notes": ["The free electrons' plasma energy is 5.41 eV (5.7 across c and 4.8 along c). The plasmon is given for light polarised across c, where the crystal conducts best. That polarisation's ε₁ first rises through zero at 1.05 eV, but with an ε₂ of 40 that is too damped to count as a plasmon. The lowest zero that is sharp, or has little loss, is the plasmon at 9.59 eV.", "For light polarised across c, the ε₂ of the transitions between bands is already over 1 at 0.3 eV, the lowest energy that is looked at, so no onset is given. A clear window, in which it stays under 1 just above the plasmon, is looked for only where the plasmon lies under 5 eV.", "At 633 nm, depending on the polarisation, it reflects 60% across c and 63% along c, a contrast of 3 points.", "The absorption of a small sphere of it in water has no strong, clear peak between 0.5 and 5 eV, but rises to 46 μm² per μm³ by 5 eV. The sphere's plasmon needs ε₁ near −3.5 and a small ε₂.", "From 2.57 eV to 2.82 eV, ε₁ is negative for one polarisation and positive for another, and that is the widest of several such stretches. But to count as hyperbolic it has to be larger in size than ε₂ in both, and no such range is 0.05 eV wide. Within that stretch it comes nearest at 2.72 eV, where ε is −2.7 + 31i across c and 0.82 + 26i along c."]}, "run_times": {"this_property": ["r²SCAN single point with independent-particle optics (8 atoms, 810 k-points, 405-point k-mesh for the optics, 140 bands, k·p interpolation between the k-points, spin-polarised): 2.9 min on 4 vCPUs (AMD EPYC)."]}}